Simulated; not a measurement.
{"formula": "ZnIn5Ga4", "space_group": "C2/m", "property": "relaxed structure and formation energy", "method": {"name": "r²SCAN", "program": "dft", "known_error": "On alloys and other crystals with few anions or none in our tests, it missed measured formation enthalpies by 0.05 eV per atom and volumes by 1.5% on average. Its competing phases and elements may have used any of our builds. Put on one zero, their energies agreed within 0.13 meV per atom in nine of ten, but about one magnetic run in fifty ended in another state."}, "notes": ["DFT took every step of the relaxation. No distortion of lower symmetry was looked for, except any that an order of spins or orbitals brings, so the crystal may be unstable against one.", "The hull is built from a list of measured and predicted phases of these elements, in the same method. Most of those were relaxed by a learned potential and then loosely by DFT, which in a few left the potential's cell as it was.", "The states at the Fermi level are averaged over about 0.1 eV.", "A label such as In1 counts that element's sites, in the structure's order.", "The formation energy is relative to hcp Zn, tetragonal In and α-Ga.", "Our list of phases has no other structure of this formula, so none was compared."], "caution": "Some of these results are doubtful; see the notes after them.", "structure": {"cell": {"a": 16.486, "b": 3.245, "c": 8.417, "beta": 100.14}, "sites": [["Zn", "2a", 0, 0, 0], ["In", "2c", 0, 0, 0.5], ["In", "4i", 0.3045, 0, 0.3662], ["In", "4i", 0.3714, 0, 0.7397], ["Ga", "4i", 0.1808, 0, 0.9836], ["Ga", "4i", 0.4422, 0, 0.2001]], "relaxed_in": "r²SCAN", "before_relaxation": {"source": "a calculated one from the Alexandria database", "space_group": "C2/m", "cell": {"a": 15.638, "b": 3.348, "c": 9.009, "beta": 101.59}, "sites": [["Zn", "2a", 0, 0, 0], ["In", "2c", 0, 0, 0.5], ["In", "4i", 0.3158, 0, 0.4054], ["In", "4i", 0.3546, 0, 0.7859], ["Ga", "4i", 0.184, 0, 0.917], ["Ga", "4i", 0.4551, 0, 0.2118]]}}, "values": {"formation_energy_eV_per_atom": 0.087, "energy_above_hull_meV_per_atom": 91, "cohesive_energy_eV_per_atom": 2.39, "band_gap_eV": 0.0, "states_at_fermi_level_per_eV_per_atom": 0.38, "unenhanced_sommerfeld_coefficient_mJ_per_K2_per_mol_of_atoms": 0.91, "density_g_per_cm3": 6.88, "volume_Å3_per_atom": 22.17, "magnetic_order": "none", "dimensions_of_bonding": 3, "is_polar": false, "nearest_neighbours_Å": {"Zn–Ga": 2.63, "Ga–Ga": 2.77, "In–Ga": 2.87}, "neighbours": {"Zn": "6 Ga (4 at 2.63 and 2 at 3.01 Å), 4 In at 3.21 Å and 2 Zn at 3.25 Å [distorted cuboctahedron]", "In1": "4 Ga at 3.01 Å and 10 In (2 at 3.25, 4 at 3.56 and 4 at 3.61 Å)", "In2": "4 Ga (1 at 2.87, 2 at 3.41 and 1 at 3.50 Å) and 9 In at 3.14 to 3.61 Å", "In3": "3 Ga (1 at 3.02 and 2 at 3.08 Å), 7 In at 3.14 to 3.56 Å and 2 Zn at 3.21 Å", "Ga1": "6 Ga (2 at 2.77, 2 at 2.83 and 2 at 3.25 Å), 1 Zn at 3.01 Å and 5 In (2 at 3.08, 2 at 3.41 and 1 at 3.50 Å) [distorted anticuboctahedron]", "Ga2": "2 Zn at 2.63 Å, 4 Ga (2 at 2.83 and 2 at 3.25 Å) and 4 In (1 at 2.87, 2 at 3.01 and 1 at 3.02 Å)"}, "lowest_mixture_of_other_formulas": [{"formula": "Ga", "share_of_atoms": 0.4}, {"formula": "ZnIn2", "space_group": "Fm-3m", "share_of_atoms": 0.3, "formation_energy_eV_per_atom": -0.011, "structure_is_from": "Alexandria"}, {"formula": "In", "share_of_atoms": 0.3}], "energy_above_that_mixture_meV_per_atom": 91}, "notes_on_the_results": {"notes": ["In a separate calculation of its elastic constants at 0 K, a strain lowered the structure's energy, so it came out mechanically unstable. These values are for it undistorted.", "The crystal's relaxation moved far from the starting structure.", "Started from a learned potential's guess instead, DFT relaxes the crystal into another form, which isn't clearly lower.", "No moments survive from a start with parallel spins."]}, "run_times": {"relaxation_and_ground_state": ["The learned potential PET-MAD, first guess at the structure, which DFT may not use (10 atoms): 10 s on 4 vCPUs (Intel Xeon).", "r²SCAN single point, 4 runs (10 atoms): from 11 s (150 k-points, light settings) to 18 s (60 k-points, spin-polarised) on 4 vCPUs (AMD EPYC), summing to 59 s.", "r²SCAN single point, 3 runs (10 atoms): from 9 s (150 k-points, spin-polarised, light settings) to 11 s (480 k-points) on 16 vCPUs (AMD EPYC), summing to 29 s.", "r²SCAN relaxation, 6 runs (10 atoms): from 9 s (192 k-points, 2 steps) to 78 s (480 k-points, 18 steps) on 16 vCPUs (AMD EPYC), summing to 3.5 min.", "r²SCAN single point with band energies (10 atoms, 192 k-points, bands at 264 k-points): 16 s on 16 vCPUs (AMD EPYC).", "Together these used 73 vCPU-minutes."]}}